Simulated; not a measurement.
{"formula": "CaGeO2(OH)2", "space_group": "Cc", "property": "spin–orbit splittings at the band edges", "method": {"name": "r²SCAN with spin–orbit coupling", "program": "dft", "known_error": "In our tests on 11 semiconductors with no atom heavier than tellurium, r²SCAN's split-off energies were typically 5% under the measured ones (in Carrier and Wei, arXiv:cond-mat/0403409), while its gaps are usually too narrow, and its spin splittings have had only one test against measurement (Sakano et al., arXiv:1205.3005)."}, "notes": ["The bands, and so the gap, were made self-consistent with spin–orbit coupling, with no atom moved.", "Coordinates of k are in the reciprocal axes of the conventional cell.", "The remaining notes are on the crystal's structure and ground state.", "The gap in r²SCAN is typically 20 to 30% too narrow, by our tests."], "values": {"r²SCAN_gap_without_the_coupling_eV": 4.66, "r²SCAN_gap_with_the_coupling_eV": 4.66, "valence_top_at": "near k = (0.43, 0.03, 0)", "conduction_bottom_at": "Γ", "valence_spin_splitting_meV": 3, "conduction_spin_splitting_meV": 0, "conduction_spin_splitting_coefficient_α_eV_Å": "under 0.05"}, "structure": {"cell": {"a": 6.516, "b": 10.146, "c": 5.971, "beta": 122.04}, "sites": [["Ca", "4a", 0, 0.11, 0], ["Ge", "4a", 0.0027, 0.3806, 0.5082], ["O", "4a", 0.0985, 0.2437, 0.3949], ["O", "4a", 0.2152, 0.0698, 0.7662], ["O", "4a", 0.2273, 0.4982, 0.6141], ["O", "4a", 0.4782, 0.1809, 0.2753], ["H", "4a", 0.0761, 0.3855, 0.922], ["H", "4a", 0.1465, 0.1726, 0.5335]], "relaxed_in": "r²SCAN", "starting_structure": "a guess, made by putting other elements into another crystal's structure, and relaxing or resizing it with learned potentials"}, "ground_state": {"method": "r²SCAN", "program": "dft", "energy_above_hull_meV_per_atom": 0, "magnetic_order": "none"}, "notes_on_the_results": {"notes": ["Without the coupling, neither edge is a threefold level that lies clear of the other bands, so no split-off energy is given.", "Spins at the valence edge: the band's two branches lie 2.6 meV apart. The edge is a valley away from the k-points at which time reversal makes them meet, so it has no linear coefficient.", "Spins at the conduction edge: the band's two branches lie within 1 meV of each other. Near Γ they have no splitting that is linear in k, or one with a coefficient under 0.05 eV Å."]}, "run_times": {"this_property": ["r²SCAN+SOC single point with band energies (16 atoms, 60 k-points, with a search for the band edges over many further k-points): 57 s on 16 vCPUs (Intel Xeon)."]}}